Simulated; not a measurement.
{"formula": "NbCrAlC", "space_group": "P6_3mc", "property": "orbital make-up of the electronic states", "method": {"name": "r²SCAN, with Löwdin's projections of the states", "program": "our DFT code", "known_error": "In our tests on 61 crystals, our DFT code and VASP agreed within 0.05 eV on a centre and 1 point on a share nine times in ten, but another choice of orbitals often changes a share by 10 to 60% of itself, and typically moves a centre by 0.1 eV, or by 0.3 for an early metal's d and 0.7 for a metal's p."}, "notes": ["Our DFT code projects the states on free atoms' orbitals, made orthogonal by Löwdin's method, and our own script averages over energy, so counts and shares are approximate.", "A shell's centre is the mean energy of the middle 80% of its filled states, over all its element's atoms, and its marks are the means around their 10% and 90% points. Its count includes its share of the bonds, so a formally empty shell has one too.", "Energies are from the Fermi level, and states are counted down to −17 eV. A shell may have gaps between its marks, so its centre is a mean and needn't be a level. Weight in a distant band can pull a mark far out, and the centre too.", "Densities of states are of both spins, and are converged to about 5%, except beside narrow peaks and in dips. Those at the Fermi level are averaged over about 0.1 eV, so beside a steep edge they take in its tail.", "The rest of the states lies in shells that aren't named, such as most elements' outer s, or in no orbital, as between the atoms. Most metals' empty p shells aren't projected on, so their neighbours' counts and shares take in part of that weight.", "The remaining notes are on the crystal's structure and ground state.", "r²SCAN puts the magnetic metals Cr, Fe and Co too low in energy beside many of their compounds, so one that has been made can seem unstable, most of all where that element is among its competing phases.", "r²SCAN can give a metal moments that are too large, or that the real one lacks, and can choose the wrong order."], "caution": "The crystal's structure or ground state is in some doubt; see the notes after the results.", "structure": {"cell": {"a": 3.013, "c": 13.493}, "sites": [["Nb", "2b", "1/3", "2/3", 0], ["Cr", "2b", "1/3", "2/3", 0.3278], ["Al", "2b", "1/3", "2/3", 0.6688], ["C", "2a", 0, 0, 0.4009]], "relaxed_in": "r²SCAN", "starting_structure": "a calculated one from the Open Quantum Materials Database"}, "values": {"filled_shells": {"Nb 4d": {"electrons_per_atom": 4.1, "centre_eV": -3.0, "lower_mark_eV": -7.5, "upper_mark_eV": -0.6}, "Cr 3d": {"electrons_per_atom": 5.0, "centre_eV": -2.48, "lower_mark_eV": -5.8, "upper_mark_eV": -0.5}, "Al 3p": {"electrons_per_atom": 2.2, "centre_eV": -3.12, "lower_mark_eV": -6.9, "upper_mark_eV": -1.0}, "C 2p": {"electrons_per_atom": 3.2, "centre_eV": -4.53, "lower_mark_eV": -6.1, "upper_mark_eV": -2.6}}, "states_at_the_fermi_level_per_eV_per_atom": 0.34, "mean_states_per_eV_per_atom_in_ranges_from_the_fermi_level": {"−1.5 to 0 eV": 0.54, "−0.3 to 0 eV": 0.53, "0 to 0.3 eV": 0.36, "0 to 1.5 eV": 0.49}, "shares_at_the_fermi_level_percent": {"Cr 3d": 45, "Nb 4d": 35, "Al 3p": 9, "C 2p": 6, "the rest": 5}, "states_at_the_fermi_level_per_eV_per_atom_of_its_element": {"Nb 4d": 0.47, "Cr 3d": 0.61, "Al 3p": 0.13, "C 2p": 0.078}}, "ground_state": {"method": "r²SCAN", "program": "our DFT code", "energy_above_hull_meV_per_atom": 135, "magnetic_order": "antiferromagnetic"}, "notes_on_the_results": {"notes": ["Within 1.5 eV of the Fermi level the density of states, per eV and atom and averaged over about 0.1 eV, is highest (0.75) at the lower end of that range. Within 1.5 eV of the Fermi level it is lowest (0.24) at −1.05 eV.", "The remaining notes are on the crystal's structure and ground state.", "A non-collinear magnetic order, of which none was calculated, is likely to be lower.", "In its magnetic order, a distortion shifts atoms by up to 0.03 Å, which is averaged out in the structure that is given."]}, "run_times": {"this_property": ["Our DFT code, r²SCAN single point with density of states (32 atoms, 144 k-points, 770-point k-mesh for the density of states, spin-polarised): 6.7 min on 16 vCPUs (Intel Xeon)."]}}